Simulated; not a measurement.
{"formula": "HfO2", "space_group": "P2_1/c", "property": "vacancy", "of": {"defect": "O vacancy", "site": ["O", "4e", 0.0521, 0.7424, 0.5214], "charge": 0}, "method": {"name": "r²SCAN supercell, relaxed in a fixed cell", "program": "dft", "known_error": "In 25 pure metals the vacancy's energy was 0.3 eV from the measured one on average and up to 1.1 eV off, and O's in twelve oxides 0.8 eV and up to 1.9; no alloy or metallic compound was checked, and of magnetic compounds only two oxides, whose O vacancies were 0.3 and 0.9 eV too high."}, "notes": ["It is in a supercell of 96 atoms that repeats every 10.6 Å.", "In the compound the chemical potential of O is at most its element's, and wherever it is lower, the vacancy costs less by as much.", "Only the neutral defect was calculated, though in a crystal with a gap a charged one may cost less.", "An element's sites are numbered in the order in which the structure lists them.", "The values leave out spin–orbit coupling.", "The remaining notes are on the crystal's structure and ground state.", "The gap in r²SCAN is typically 20 to 30% too narrow, by our tests."], "structure": {"cell": {"a": 5.114, "b": 5.181, "c": 5.296, "beta": 99.49}, "sites": [["Hf", "4e", 0.2238, 0.0419, 0.2919], ["O", "4e", 0.0521, 0.7424, 0.5214], ["O", "4e", 0.4302, 0.1665, 0.6558]], "relaxed_in": "r²SCAN", "starting_structure": "a measured one from the Crystallography Open Database"}, "values": {"formation_energy_with_its_atom_put_in_its_element_eV": 6.77, "the_same_with_no_atom_moved_eV": 6.82, "element_as": "O₂ molecules", "change_of_net_moment_muB": 0.0}, "ground_state": {"method": "r²SCAN", "program": "dft", "energy_above_hull_meV_per_atom": 0, "magnetic_order": "none"}, "notes_on_the_results": {"notes": ["Of the sites that DFT relaxed, the cheapest is O1.", "Relaxing moves the nearest atoms: 4 Hf by 0.01 Å inwards on average; 1 O by 0.02 Å inwards.", "The crystal's gap in r²SCAN is 4.59 eV, and the vacancy leaves 2.0 electrons in it, about 2.5 eV above the valence band.", "A learned potential (PET-OMat) gave DFT its first guesses, and found no other low minimum by pushing the atoms around this vacancy. Also relaxed: O2, 0.08 eV higher (its largest move is O's 0.09 Å and its highest filled level lies about 2.9 eV above the valence band)."]}, "run_times": {"this_property": ["The learned potential PET-OMat, relaxations of a supercell with a vacancy (95 atoms, 2 defect positions): 55 s on 16 vCPUs (AMD EPYC).", "r²SCAN relaxation in a fixed cell, 3 runs (6 k-points): from 3.5 min (96 atoms, 4 steps) to 5.6 min (95 atoms, 7 steps) on 16 vCPUs (AMD EPYC), summing to 14 min.", "r²SCAN single point, 8 runs (95 atoms): from 38 s (6 k-points) to 5.3 min (6 k-points, spin-polarised) on 16 vCPUs, summing to 21 min.", "r²SCAN single point, 2 runs (12 atoms): 7 s (48 k-points) and 12 s (160 k-points) on 4 vCPUs (AMD EPYC).", "Together these used 9.7 vCPU-hours.", "Its runs, timed or not, include those on the perfect crystal, but not any shared ones behind its element's energy."]}}